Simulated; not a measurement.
{"formula": "Ga2PaCl8", "space_group": "C2/m", "property": "band gap", "method": {"name": "HSE06, without phonons or spin–orbit coupling", "program": "dft", "known_error": "We have no test on such magnets, and in our tests on four magnetic dioxides of actinides HSE06 missed the measured gap by 0.3 eV on average."}, "notes": ["Spin–orbit coupling, which is left out, splits a partly filled f shell, and may change this gap markedly.", "Coordinates of k are in the reciprocal axes of the conventional cell.", "The remaining notes are on the crystal's structure and ground state.", "Few compounds of Pa have been made, so a missing competing phase is likelier than usual.", "A partly filled 5f shell has several states in r²SCAN, and a calculation can end in one that is up to 0.1 eV per atom above the lowest, with another gap and another ranking of the magnetic orders.", "r²SCAN puts the filled 5f levels of protactinium too high and the empty ones too low, so the real gap may be much wider than r²SCAN's, as it was by 1.5 to 2 eV in our tests of three dioxides.", "r²SCAN+rVV10 can choose the wrong magnetic order, or give one to a crystal that really has none."], "caution": "The crystal's structure or ground state is in some doubt; see the notes after the results.", "values": {"band_gap_eV": 3.07, "gap_type": "direct", "valence_top_at": "zone-boundary point k = (0.5, 0.5, −0.5)", "conduction_bottom_at": "zone-boundary point k = (0.5, 0.5, −0.5)", "least_direct_gap_eV": 3.07, "band_gap_with_spin_orbit_eV": null}, "structure": {"cell": {"a": 9.221, "b": 7.212, "c": 9.222, "beta": 97.03}, "sites": [["Ga", "4i", 0.0823, 0, 0.4083], ["Pa", "2a", 0, 0, 0], ["Cl", "4i", 0.2778, 0, 1.0026], ["Cl", "4i", 0.316, 0, 0.458], ["Cl", "8j", 0.0285, 0.2338, 0.2363]], "relaxed_in": "r²SCAN+rVV10", "starting_structure": "a calculated one from the Alexandria database"}, "ground_state": {"method": "r²SCAN+rVV10", "program": "dft", "energy_above_hull_meV_per_atom": 46, "band_gap_eV": 1.08, "band_gap_with_spin_orbit_eV": 0.95, "magnetic_order": "ferromagnetic", "kind_of_order_is_decided_in_this_method": false}, "notes_on_the_results": {"notes": ["Both edges belong to the majority spin.", "The valence bands are as high at the zone-boundary point k = (0.5, 0.5, 0), to within 0.01 eV.", "HSE06 with spin–orbit coupling isn't set up here for magnets. The change that the coupling makes in r²SCAN+rVV10 would leave a gap of 2.94 eV, but what it does to this partly filled shell there needn't hold in HSE06.", "The remaining notes are on the crystal's structure and ground state.", "The ground state's moments on protactinium are the spins alone, without the orbital moments that spin–orbit coupling brings. The real moments on protactinium, and their order, may be quite different, or they may vanish.", "The magnetic order is undecided, since the lowest states are too close to rank with confidence."]}, "run_times": {"this_property": ["HSE06 single point with band energies, 2 runs (11 atoms, 30 k-points, bands at 5 k-points, spin-polarised): 4.5 to 6.2 min each on 16 vCPUs (Intel Xeon).", "PBEsol+U single point, 2 runs (11 atoms, 8 k-points, spin-polarised): 12 to 35 s each on 4 vCPUs (Intel Xeon).", "PBEsol+U search for the lowest filling of the orbitals (11 atoms, 8 k-points, spin-polarised, light settings): 42 s on 4 vCPUs (Intel Xeon).", "Together these used 2.9 vCPU-hours."]}}